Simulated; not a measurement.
{"property": "how strain changes a hop's barrier", "host": "4H-SiC", "formula": "SiC", "defect": "B on a site of C paired with a vacancy of C", "symbol": "B_C–v_C", "method": "Plane-wave PAW DFT, in a supercell of 160 sites with one k-point away from Γ, Gaussian smearing of 0.01 eV and no symmetry, at 0 K and without vibrations, dispersion or spin–orbit coupling. The starts are the lowest form and the highest saddle of the lowest path for long-range travel that a search with elastic bands had found in r²SCAN, without strain and with an older build. That path keeps the vacancy within 4.4 Å of the guest. r²SCAN relaxed the atoms to 0.005 eV/Å without strain, and to 0.01 at each strain of the series. The saddle, to twice those forces, came from a minimum-mode search that tested its curvature and order once but not its ends, and was mostly followed by relaxations across that mode and our own Newton steps along it. HSE06 and PBEsol each moved the atoms again, without strain. Each method has its own lattice and elastic constants, and its cutoff's middle is 450 eV in r²SCAN, 390 eV in HSE06 and 390 eV in PBEsol. Each relaxed cell was searched for lower electronic states. A strained one starts from the unstrained structure and magnetic order, so another form may come lower under strain. Dipoles come from the stress less the perfect supercell's, averaged over the defect's own symmetry. Charged formation energies have Kumagai and Oba's correction, with r²SCAN's static permittivity and its slope in the strain. Their dipoles take the band edge's own slope, in place of the program's estimated offset. A barrier is a plain difference of energies.", "known_error": "This kind missed its check against measurements. The main methods missed five measured migration volumes, all small, by 93% of their mean size on average. Only one was in a host with a gap, germanium, where r²SCAN has the right sign but over twice the size. No saddle's anisotropy was checked. A migration volume can depend on the supercell's size, mostly in oxides and Ge. In r²SCAN a larger supercell changed 13 of 77 migration volumes by over 10% and 0.5 Å³, with a median of 19% among those. Ten of them were among the 32 in oxides, and two among the five in Ge.", "definitions": "Strain and stress are positive in tension. The conventional cell's a lies along x and its b in the plane of x and y, and tensors are listed as xx, yy, zz, yz, xz and xy. The elastic dipole is minus the formation energy's slope in the strain, with the atoms' chemical potentials fixed. The relaxation volume is that energy's slope in the pressure, where 1 Å³ is 6.24 meV/GPa. It's the crystal's change of volume at a fixed number of sites. An atom's listed neighbours are only its nearest, and may leave out bonds that are over about a tenth longer. So these volumes and the series leave out the new site that a vacancy's atom may take elsewhere, which its formation volume and enthalpy would include. A charged defect's values depend on where its electrons go, and have the Fermi level tied to the valence band's top unless they name the conduction band. Where a strain splits either edge, dipoles and slopes take its mean. The barrier is the saddle's energy over the lowest form's, which needn't lie beside it, and leaves out the defect's formation. The migration dipole is the saddle's less the mean over the lowest form's orientations, and a positive migration volume means that pressure raises the barrier. Under biaxial strain the crystal is a film on the named plane with a free face, and under uniaxial stress a bar along the named direction with free sides, both by linear elasticity. Slopes are for the printed orientation under each equivalent plane or direction. The series takes at each sign the one that lowers the energy most, as if the defect could turn, and does so for the form and the saddle separately, so it gives the easiest copy of this hop, which needn't be enough for long-range travel. The barrier's slopes hold only while a strain splits the lowest form's orientations by less than kT.", "notes": ["Another form lay within 0.15 eV of the lowest, and could fall below it under strain.", "This charge needn't be the stable one at a given Fermi level.", "The series changes the barrier by more than the margin at which the search met another saddle on this path and another path's top. No such rival was strained, so at the larger strains this needn't be the barrier to travel.", "Without strain, one such path runs only within one plane, or any equivalent one, and the search found none as low that spreads further."], "host_crystal": {"space_group": "P6_3mc", "a_b_c_Å": {"r²SCAN": [3.078, 3.078, 10.077], "HSE06": [3.073, 3.073, 10.056], "PBEsol": [3.078, 3.078, 10.075]}, "volume_per_atom_Å3": {"r²SCAN": 10.33, "HSE06": 10.28, "PBEsol": 10.33}, "bulk_modulus_GPa": {"r²SCAN": 227, "HSE06": 233, "PBEsol": 222}, "elastic_constants_in_r²SCAN_GPa": {"C11": 524, "C12": 108, "C13": 51, "C33": 573, "C44": 172, "C66": 208}, "band_gap_eV": {"r²SCAN": 2.61, "HSE06": 3.15, "PBEsol": 2.12}, "gap_under_pressure_meV_per_GPa": {"r²SCAN": 2.2, "HSE06": 2.4, "PBEsol": 1.1}}, "lowest_form": {"charge": -1, "net_spin_μB": 0, "structure_in_r²SCAN": {"point_group_within_0.1_Å": "1", "in_words": "One B has 4 Si at 1.92 to 1.98 Å, and lies 0.18 Å from a site of C, which in the perfect crystal has 4 neighbours at a mean 1.89 Å. A site of C, which in the perfect crystal has 4 neighbours at a mean 1.89 Å, is empty, with 4 Si at 1.82 to 1.84 Å from its middle.", "nearest_atoms_Å": ["B -1.45 -0.01 0.01", "Si 2.81 -0.97 0.71", "Si 1.44 1.78 0.40", "Si 1.44 0.24 -1.83", "Si 0.11 -1.00 0.73", "Si -1.60 1.80 0.62", "Si -1.60 0.02 -1.91", "Si -3.10 -0.90 0.64"]}, "Bader_charges_and_volumes_in_r²SCAN": "B -2.70 e and 17.3 Å³; the perfect host's C -2.89 e and 16.4 Å³; the perfect host's Si +2.89 e and 4.2 Å³", "elastic_dipole_eV": {"r²SCAN": [-9.6, 12.9, 9.0, -10.4, 0.4, -0.3], "HSE06": [-10.3, 13.1, 8.2, -10.7, 0.6, -0.5], "PBEsol": [-10.1, 10.6, 7.9, -9.5, 0.5, -0.3]}, "relaxation_volume_Å3": {"r²SCAN": 2.9, "HSE06": 2.6, "PBEsol": 2.0}, "relaxation_volume_with_the_Fermi_level_at_the_conduction_band_Å3": {"r²SCAN": 2.6, "HSE06": 2.2, "PBEsol": 1.9}}, "saddle": {"charge": -1, "net_spin_μB": 0, "structure_in_r²SCAN": {"point_group_within_0.1_Å": "1", "in_words": "One B has 4 Si at 1.91 to 1.96 Å, and lies on a site of C, which in the perfect crystal has 4 neighbours at a mean 1.89 Å. One C lies between the sites, with 1 Si at 1.80 Å and 2 Si at 2.06 to 2.11 Å. One Si has 3 C at 1.80 to 1.87 Å, and lies 0.50 Å from a site of Si, which in the perfect crystal has 4 neighbours at a mean 1.89 Å. A site of C, which in the perfect crystal has 4 neighbours at a mean 1.89 Å, is empty, with 1 Si at 1.71 Å and 3 Si at 1.89 to 1.94 Å from its middle. A site of C, which in the perfect crystal has 4 neighbours at a mean 1.89 Å, is empty, with 3 Si at 1.81 to 1.83 Å and 1 Si at 2.38 Å from its middle.", "nearest_atoms_Å": ["C 0.64 -0.72 0.03", "Si 0.58 0.96 -0.62", "B -2.38 0.50 1.03", "Si -0.86 -2.08 -0.74", "Si 2.02 -2.06 -0.71", "Si 0.57 -1.28 -3.31", "C -0.96 1.51 -1.50", "C 2.14 1.50 -1.48", "Si 0.58 2.35 1.49", "Si -2.47 0.55 -0.88", "Si 2.07 -0.56 1.58", "Si -2.46 2.31 1.67", "Si -0.90 -0.59 1.61", "Si -4.00 -0.40 1.67"]}, "Bader_charges_and_volumes_in_r²SCAN": "B -2.80 e and 17.3 Å³; C -2.57 e and 15.4 Å³; Si +2.34 e and 6.5 Å³", "elastic_dipole_eV": {"r²SCAN": [-10.3, 28.4, 1.8, -12.6, 0.5, -0.6], "HSE06": [-11.0, 27.4, 1.1, -12.7, 0.5, -0.8], "PBEsol": [-11.3, 24.9, 0.9, -11.4, 0.6, -0.5]}, "relaxation_volume_Å3": {"r²SCAN": 4.7, "HSE06": 4.0, "PBEsol": 3.5}, "relaxation_volume_with_the_Fermi_level_at_the_conduction_band_Å3": {"r²SCAN": 4.3, "HSE06": 3.6, "PBEsol": 3.3}}, "hop": {"largest_moves_between_its_ends": "C by (0.0, 1.6, 2.3) Å", "barrier_eV": {"r²SCAN": 4.21, "HSE06": 4.2, "PBEsol": 3.77}, "migration_dipole_eV": {"r²SCAN": [-11.9, 26.7, -7.3, -12.6, 0.5, -0.6], "HSE06": [-12.4, 26.0, -7.1, -12.7, 0.5, -0.8], "PBEsol": [-11.6, 24.6, -7.0, -11.4, 0.6, -0.5]}, "migration_volume_Å3": {"r²SCAN": 1.7, "HSE06": 1.5, "PBEsol": 1.4}, "slopes_of_the_barrier": {"meV_per_%_of_biaxial_strain": {"(0 0 1)": {"r²SCAN": -161, "HSE06": -151, "PBEsol": -146}}, "meV_per_%_of_strain_under_uniaxial_stress": {"[1 0 0]": {"r²SCAN": 168, "HSE06": 173, "PBEsol": 164}, "[1 1 0]": {"r²SCAN": -174, "HSE06": -167, "PBEsol": -162}, "[0 1 0]": {"r²SCAN": -186, "HSE06": -184, "PBEsol": -172}}}, "classical_rates_with_an_assumed_prefactor_of_1e13_per_s": {"at_400_°C": {"log10_of_hops_per_s": {"r²SCAN": -18.5, "HSE06": -18.5, "PBEsol": -15.2}, "factor_at_1_GPa_of_pressure": {"r²SCAN": 0.83, "HSE06": 0.85, "PBEsol": 0.86}, "range_of_the_methods_in_decades": 3.3}, "at_1000_°C": {"log10_of_hops_per_s": {"r²SCAN": -3.7, "HSE06": -3.6, "PBEsol": -1.9}, "factor_at_1_GPa_of_pressure": {"r²SCAN": 0.91, "HSE06": 0.92, "PBEsol": 0.92}, "range_of_the_methods_in_decades": 1.7}}}, "agreement_of_the_methods": "Each of the defect's volumes and slopes has 3 methods. Of the 9 that aren't close to zero, they agree on every sign, and their range is a median 18% of the largest size.", "series_in_r²SCAN": {"hydrostatic_pressure": {"volume_change_%": [-1.5, 0.0, 1.5], "pressure_GPa": [3.51, 0.0, -3.3], "lowest_form": {"mean_distance_from_B_to_its_4_nearest_Si_Å": [1.942, 1.952, 1.961], "mean_distance_from_an_empty_site_of_C_to_its_neighbours_Å": [1.813, 1.83, 1.847]}, "saddle": {"mean_distance_from_B_to_its_4_nearest_Si_Å": [1.921, 1.93, 1.94], "mean_distance_from_an_empty_site_of_C_to_its_neighbours_less_any_that_has_left_its_site_Å": [1.896, 1.91, 1.925]}, "barrier_eV": [4.246, 4.21, 4.173]}, "biaxial_strain_on_(0 0 1)": {"strain_%": [-2.0, -1.0, 0.0, 1.0, 2.0], "stress_GPa": [-13.58, -6.51, 0.0, 5.98, 11.45], "volume_change_per_unit_strain": 1.82, "lowest_form": {"mean_distance_from_B_to_its_4_nearest_Si_Å": [1.927, 1.94, 1.952, 1.963, 1.973], "mean_distance_from_an_empty_site_of_C_to_its_neighbours_Å": [1.789, 1.81, 1.83, 1.85, 1.871]}, "saddle": {"mean_distance_from_B_to_its_4_nearest_Si_Å": [1.903, 1.917, 1.93, 1.943, 1.955], "mean_distance_from_an_empty_site_of_C_to_its_neighbours_less_any_that_has_left_its_site_Å": [1.876, 1.892, 1.91, 1.929, 1.948]}, "barrier_eV": [4.585, 4.382, 4.21, 4.058, 3.918]}, "uniaxial_stress_along_[1 0 0]_unless_another_is_named": {"strain_%": [-1.0, 0.0, 1.0], "stress_GPa": [-5.12, 0.0, 4.86], "volume_change_per_unit_strain": 0.73, "lowest_form": {"direction": ["[1 0 0]", null, "[0 1 0]"], "mean_distance_from_B_to_its_4_nearest_Si_Å": [1.948, 1.952, 1.958], "mean_distance_from_an_empty_site_of_C_to_its_neighbours_Å": [1.823, 1.83, 1.838]}, "saddle": {"direction": ["[1 0 0]", null, "[0 1 0]"], "mean_distance_from_B_to_its_4_nearest_Si_Å": [1.926, 1.93, 1.936], "mean_distance_from_an_empty_site_of_C_to_its_neighbours_less_any_that_has_left_its_site_Å": [1.903, 1.91, 1.917]}, "barrier_eV": [4.174, 4.21, 4.096]}}, "run_times": ["r²SCAN relaxation and search for lower states of the perfect supercell, in the DFT code (160 atoms): 68 s on 8 vCPUs (AMD EPYC).", "r²SCAN relaxation and search for lower states, in the DFT code (159 atoms): 99 s on 8 vCPUs (AMD EPYC).", "r²SCAN relaxations and searches for lower states under strain of the perfect supercell, in the DFT code, 4 runs (160 atoms): 83 to 167 s each on 8 vCPUs (AMD EPYC).", "r²SCAN relaxations and searches for lower states under strain, in the DFT code (159 atoms): 1,337 s on 8 vCPUs (Intel Xeon).", "r²SCAN saddle search and search for lower states, in the DFT code (159 atoms): 272 s on 8 vCPUs (AMD EPYC).", "r²SCAN saddle searches and searches for lower states under strain, in the DFT code (159 atoms): 1,435 s on 8 vCPUs (Intel Xeon).", "HSE06 relaxation and search for lower states of the perfect supercell, in the DFT code (160 atoms): 23 s on one H100.", "HSE06 relaxation and search for lower states, in the DFT code (159 atoms): 21 s on one H200.", "HSE06 saddle search and search for lower states, in the DFT code (159 atoms): 22 s on one H200.", "PBEsol relaxation and search for lower states of the perfect supercell, in the DFT code (160 atoms): 33 s on 8 vCPUs (AMD EPYC).", "PBEsol relaxation and search for lower states, in the DFT code (159 atoms): 74 s on 8 vCPUs (Intel Xeon).", "PBEsol saddle search and search for lower states, in the DFT code (159 atoms): 55 s on 8 vCPUs (AMD EPYC)."]}